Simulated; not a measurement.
{"formula": "SrCaRu2O8", "space_group": "P-3m1", "property": "effective masses", "method": {"name": "r²SCAN without spin–orbit coupling or phonons, as the bare bands' conductivity masses, averaged over each edge's carriers at 300 K", "program": "The DFT code and BoltzTraP2 26.3.1"}, "notes": ["A carrier's mass is the harmonic mean over directions.", "The distance to the next band is the least at one k-point, among the states within 0.1 eV of the edge.", "The masses are averaged over magnetic domains.", "The moments are held in their order, which a real crystal may have lost at 300 K. Another order, even of nearly the same energy, can halve or double a heavy mass.", "The remaining notes are on the crystal's structure and ground state.", "r²SCAN can choose the wrong magnetic order, or give one to a crystal that really has none."], "caution": "Some of these results are doubtful; see the notes after them.", "structure": {"cell": {"a": 5.808, "c": 7.255}, "sites": [["Sr", "1a", 0, 0, 0], ["Ca", "1b", 0, 0, 0.5], ["Ru", "2d", "1/3", "2/3", 0.2065], ["O", "2d", "1/3", "2/3", 0.9658], ["O", "6i", 0.1643, 0.8357, 0.2762]], "relaxed_in": "r²SCAN", "starting_structure": "a calculated one from the Alexandria database"}, "values": {"electron_mass_mₑ": 6.6, "electron_masses_by_direction_mₑ": {"in the ab plane": 4.8, "along c": 23}, "electron_density_of_states_mass_mₑ": 7.6, "effective_density_of_conduction_states_at_300_K_per_cm3": 5.2e+20, "distance_to_the_next_conduction_band_of_its_spin_eV": 0.03, "hole_mass_mₑ": 9.2, "hole_masses_by_direction_mₑ": {"in the ab plane": 7.2, "along c": 21}, "hole_density_of_states_mass_mₑ": 14, "effective_density_of_valence_states_at_300_K_per_cm3": 1.3e+21, "distance_to_the_next_valence_band_of_its_spin_eV": 0.0}, "ground_state": {"method": "r²SCAN", "program": "dft", "energy_above_hull_meV_per_atom": 104, "magnetic_order": "antiferromagnetic"}, "notes_on_the_results": {"notes": ["The gap of these bands, 1.20 eV, is well under HSE06's, 2.51, so their edges may be other states than the real ones, or have other shapes.", "The magnetic cell is twice as large as the crystal's primitive cell. That folds the bands, so the next band can be the same one, brought from another wavevector.", "The remaining notes are on the crystal's structure and ground state.", "Without a U, the gap in r²SCAN of a compound with moments on an open d shell can be several times too narrow.", "The ground state leaves out spin–orbit coupling, which is strong on Ru, and can change or remove the moments, and with them the order and any gap."], "on_the_method": {"known_error": "We have no test on magnets or on bands as narrow as its electrons' and holes', whose masses depend strongly on the functional, and whose real carriers often hop as small polarons."}}, "run_times": {"this_property": ["r²SCAN single point with band energies, 6 runs (24 atoms, 120 k-points, spin-polarised): from 17 s (bands at 1 k-point) to 1.9 min (bands at 263 k-points) on 16 vCPUs (AMD EPYC), summing to 7.3 min.", "BoltzTraP2, band interpolation and Boltzmann transport (24 atoms, 16 bands, 531 irreducible k-points): 8 s on 4 vCPUs (AMD EPYC).", "Together these used 1.9 vCPU-hours."]}}